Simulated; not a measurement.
{"formula": "In3SnO6", "space_group": "R-3", "property": "optical response and colour of a metal", "method": {"name": "r²SCAN", "program": "dft", "known_error": "In our tests on 21 metals, its reflectance near 633 nm missed the measured one by 4 percentage points in the median, but by 19 to 28 in copper, TiN and AuAl₂, and in an earlier test by 38 in VN."}, "notes": ["The spectrum is that of independent particles, without local fields or spin–orbit coupling. The free electrons' damping isn't calculated, but taken as 0.1 eV. The transitions between bands are smeared by 0.1 eV, and their lifetimes, which would smooth peaks and dips, are left out.", "A reflectance is a flat surface's at normal incidence, and the colour is that of its mirror reflection in daylight. They and ε are means over polarisations. The film is free-standing and has that mean ε, and the sunlight is AM1.5G. The sphere is far smaller than the wavelength, and a value for a range is a mean over photon energy. The dip is the lowest clear local minimum from 390 to 750 nm, and its place is only rough.", "The lowest plasmon is taken as the first energy at which ε₁ rises through zero with an ε₂ under 2, or under 5 if that zero is sharp. The strongest peak of energy loss can lie far higher."], "structure": {"cell": {"a": 9.21, "c": 11.027}, "sites": [["In", "18f", 0.0396, 0.2645, 0.2116], ["Sn", "3a", 0, 0, 0], ["Sn", "3b", 0, 0, 0.5], ["O", "18f", 0.0256, 0.1854, 0.8778], ["O", "18f", 0.0274, 0.2102, 0.404]], "relaxed_in": "r²SCAN", "starting_structure": "a calculated one from the Alexandria database"}, "values": {"unscreened_plasma_energy_of_free_electrons_eV": 3.54, "least_unscreened_plasma_energy_over_polarisations_eV": 3.46, "polarisation_of_plasmon_and_onset": "none, as they are those of the mean ε", "lowest_plasmon_eV": 1.8, "interband_onset_eV": 4.91, "width_of_clear_window_above_plasmon_eV": 3.11, "reflectance_percent": {"450 nm": 5, "550 nm": 1, "633 nm": 3, "650 nm": 6}, "permittivity_at_633_nm": {"ε1": 0.61, "ε2": 0.28}, "dip_in_reflectance": {"wavelength_nm": 590, "reflectance_percent": 0}, "interband_ε2": {"0.5 eV": 0.08, "0.75 eV": 0.04, "1 eV": 0.06, "1.25 eV": 0.1, "1.5 eV": 0.13, "2 eV": 0.11, "3 eV": 0.09, "5 eV": 1.2}, "colour_CIELAB": {"L*": 13, "a*": 16, "b*": -21, "C*": 27}, "sunlight_absorbed_by_an_opaque_piece_percent": 55, "daylight_through_a_10_nm_film_percent": 98, "width_of_hyperbolic_range_eV": 0.0, "absorption_of_a_small_sphere_in_water_um2_per_um3": {"400 to 700 nm": 2.0, "700 to 1350 nm": 42}, "mean_interband_ε2_from_800_to_2500_nm": 0.08}, "ground_state": {"method": "r²SCAN", "program": "dft", "energy_above_hull_meV_per_atom": 107, "magnetic_order": "none"}, "notes_on_the_results": {"notes": ["The free electrons' plasma energy is 3.54 eV (3.6 across c and 3.5 along c). With the transitions between bands, the lowest plasmon lies at 1.80 eV, where the mean ε₁ rises through zero and ε₂, with the free electrons' part, is 0.34. By axis, the lowest plasmons are: 1.83 eV across c and 1.75 eV along c.", "Up to 8 eV, the mean ε₂ of the transitions between bands has a local peak of 3.3 at 6.4 eV. It first reaches 1 at 4.91 eV. It stays under 1 from the plasmon up to 4.91 eV, which is a clear window of 3.11 eV.", "At 633 nm, depending on the polarisation, it reflects 3% across c and 1% along c, a contrast of 2 points.", "Between 0.5 and 5 eV, a small sphere of it in water absorbs with its most prominent peak at 1.31 eV, where its cross-section for each volume is 186 μm² per μm³ and ε is −3.6 + 0.68i for the polarisation that absorbs most. The sphere's plasmon needs ε₁ near −3.5 and a small ε₂.", "From 1.75 eV to 1.83 eV, ε₁ is negative for one polarisation and positive for another. But to count as hyperbolic it has to be larger in size than ε₂ in both, and no such range is 0.05 eV wide. Within that stretch it comes nearest at 1.79 eV, where ε is −0.18 + 0.34i across c and 0.20 + 0.34i along c."]}, "run_times": {"this_property": ["r²SCAN single point with independent-particle optics (20 atoms, 250 k-points, 84 empty bands): 28 min on 16 vCPUs (AMD EPYC)."]}}